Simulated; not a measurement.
{"property": "core-level binding energies and their shifts (XPS)", "surface": "bare Pd(111)", "species": "What this step leaves on the surface.", "step": "Dissociative adsorption, on bare Pd(111): SiH₄ dissociates at its bond to H", "equation": "SiH₄ → SiH₃* + H*", "notation": "A star marks what is bound to the surface.", "molecules": ["SiH₄, silane"], "structure_from": "r²SCAN+rVV10 in our DFT code relaxed it, after a search with a learned potential. In that functional the step's energy is -2.66 eV, where a negative one is downhill. That doesn't show that the step occurs, and the product may have lower forms.", "series": ["Core levels after a step on several surfaces: SiH₄ dissociates at its bond to H, changing the surface"], "slab": "The slab was cut from the bulk crystal, with 4 atomic layers. The lowest 2 are held at the bulk's places. Here its cell has 64 Pd, Si and 4 H in all, on 1.05 nm², which makes 0.95 of the added species per nm².", "definition": "A binding energy is the energy that takes one electron out of that atom's core shell, with the other electrons relaxed and the nuclei held, as in the main line of an X-ray photoelectron spectrum (XPS). It counts from the Fermi level. For a shift from a gas, the clean face's work function is added. A shift is this line less the other, so that a positive one is a higher binding energy. Its initial-state part is the change in the depth of the shell's Kohn–Sham level without a hole, and its final-state part is the rest, which is negative where the hole is better screened. Satellites, multiplets and vibrations are left out.", "method": "Plane-wave PAW DFT in VASP 6.6.1, in r²SCAN, RPBE and PBEsol, all on that one structure, with a cutoff of 450 eV, real-space projectors, Gaussian smearing of 0.15 eV, a shifted 3×3 mesh, and the Coulomb kernel cut off across the vacuum. The PAW files are Pd, Si_GW and H. Each energy is the difference of two self-consistent total energies, with and without the hole (ΔSCF). The hole is spherical and has no spin, and the rest of the core is frozen. The runs have no spin. The electron goes to the Fermi level. Our own classical correction, for a charge and its mirror image with the calculated dipole, takes out the repulsion of the hole's periodic images. Charges are Bader's, from critic2, and count the hole's own. They're only a rough guide to a shift, since a hole makes its atom's basin swell, and the border between two atoms of one element moves easily. So a species' gain of Bader electrons overstates what the hole draws from the slab, most of all where its atom is bonded to the surface. A bond here is a distance within about 0.4 Å of the sum of two covalent radii. For H that is 0.3 Å, but one of the species' that bridges to the surface stays bonded until it's about a fifth further off than in the free molecule.", "scale": "The calculation gives only differences, so each functional is made to match one measured line of each element, which no shift depends on: Si 2p3/2 at 107.1 eV in SiH4 gas (our estimate from the 107.3 eV that Ozaki et al., 2016 give for Si 2p, which we take for the doublet's centre); Pd 3d5/2 at 335.08 eV from the Fermi level in palladium (as given by NIST Technical Note 1289).", "known_errors": "Our lab check was on faces of metals, clean and with atoms or small molecules. r²SCAN missed 19 measured shifts of the substrate's own top atoms by 0.07 eV on average, or 20% of their mean size (RPBE by 0.06 eV and PBEsol by 0.06 eV), and by 0.1 at most, and had the right sign in 15 of the 15 of 0.2 eV or more. It missed 34 binding energies by 0.20 eV on average, or 0.05% (RPBE by 0.26 eV and PBEsol by 0.27 eV), and by 0.7 at most. In a change of those from one species or surface to another it missed by 0.29 eV, or 23% of the changes' mean size. That met our own marks. It had no case like this one, with such a species on this sort of substrate, so these values' errors may be larger. On the molecules by which we chose the PAW files, r²SCAN's shifts differed on average from those of all-electron PySCF, whose whole core relaxes, by 0.18 eV for Si (7%; 6 molecules; 0.11 eV in the final-state part alone) and 0.12 eV for Pd (in a shift of only 0.0; 2 molecules; 0.01 eV in the final-state part alone). In tests on Al, Cu or Ru, a line moved by 0.02 eV on average and 0.07 at most with the holes twice as far apart, at the same coverage (6 holes, in PBEsol); by 0.01 eV on average and 0.02 at most with a finer k-mesh (6 holes, in PBEsol); by 0.04 eV on average and 0.14 at most with a cutoff of 600 eV and exact projectors (6 holes, in r²SCAN). At the top of a tall species the holes' distance moved one by 0.11 eV. No thicker slab of a metal was tested. No shift of a surface species from a free molecule was checked against measurements, and such a one also has the error of the face's vacuum level. The lines are for this coverage, and include the field of the species in the other cells. In three PBEsol tests outside metals, a quarter of the coverage moved a line by 0.14 to 0.37 eV, or 14 to 27% of the species' change to the vacuum level. A line also depends on its structure: bonds 0.02 Å shorter moved one molecule's Hf 4f by 0.22 eV.", "substrate": {"about": "Its own lines are of a hole in a supercell of 64 atoms of the bulk crystal, at the slab's calculated lattice. The scales' crystals have lattices of their own, so even a pure metal's line can differ a little from the one that sets its scale.", "binding_energy_eV": {"Pd 3d5/2": {"r²SCAN": 335.09, "RPBE": 335.09, "PBEsol": 335.09}}, "clean_face's_work_function_eV": {"r²SCAN": 5.28, "RPBE": 5.08, "PBEsol": 5.4}, "work_function_with_the_species_in_r²SCAN_eV": 5.04}, "lines": [{"line": "Si 2p3/2", "atom": "Si1", "which_is": "Si in SiH3, bonded to 3 H, and to 3 Pd of the surface", "atoms_like_it_with_itself": 1, "bond_lengths_ang": {"H": [1.48, 1.76, 1.76], "surface Pd": [2.26, 2.32, 2.32]}, "height_over_the_clean_face's_outermost_heavy_atom_ang": 1.6, "binding_energy_eV": {"r²SCAN": 99.85, "RPBE": 99.89, "PBEsol": 99.92}, "shifts": [{"from": "free SiH4's Si bonded to 4 H", "eV": {"r²SCAN": -1.97, "RPBE": -2.13, "PBEsol": -1.78}, "initial-state_part_in_r²SCAN_eV": 1.87, "final-state_part_in_r²SCAN_eV": -3.84}], "in_r²SCAN": {"bader_charge_without_and_with_the_hole_e": [2.03, 0.75], "species'_gain_of_bader_electrons_with_the_hole": 1.47, "correction_for_the_hole's_images_already_included_eV": 0.0}}, {"line": "Pd 3d5/2", "atom": "Pd2", "which_is": "surface Pd bonded to H and 9 Pd, and to Si of the species", "atoms_like_it_with_itself": 2, "bond_lengths_ang": {"H": [1.66], "Pd": "2.72 to 2.90", "species Si": [2.32]}, "height_over_the_clean_face's_outermost_heavy_atom_ang": 0.1, "binding_energy_eV": {"r²SCAN": 336.04, "RPBE": 335.96, "PBEsol": 335.93}, "shifts": [{"from": "the substrate's own line", "eV": {"r²SCAN": 0.95, "RPBE": 0.87, "PBEsol": 0.84}, "initial-state_part_in_r²SCAN_eV": 0.63, "final-state_part_in_r²SCAN_eV": 0.32}], "in_r²SCAN": {"bader_charge_without_and_with_the_hole_e": [-0.15, 0.09], "correction_for_the_hole's_images_already_included_eV": 0.0}}, {"line": "Pd 3d5/2", "atom": "Pd3", "which_is": "surface Pd bonded to H and 9 Pd", "atoms_like_it_with_itself": 3, "bond_lengths_ang": {"H": [1.8], "Pd": "2.70 to 2.82"}, "height_over_the_clean_face's_outermost_heavy_atom_ang": 0.0, "binding_energy_eV": {"r²SCAN": 335.02, "RPBE": 335.0, "PBEsol": 334.97}, "shifts": [{"from": "the substrate's own line", "eV": {"r²SCAN": -0.06, "RPBE": -0.09, "PBEsol": -0.11}, "initial-state_part_in_r²SCAN_eV": -0.32, "final-state_part_in_r²SCAN_eV": 0.26}], "in_r²SCAN": {"bader_charge_without_and_with_the_hole_e": [0.01, 0.2], "range_of_the_like_atoms'_initial-state_shifts_from_this_one_eV": [-0.03, 0.06], "correction_for_the_hole's_images_already_included_eV": 0.0}}, {"line": "Pd 3d5/2", "atom": "Pd4", "which_is": "surface Pd bonded to 9 Pd, and to Si of the species", "atoms_like_it_with_itself": 1, "bond_lengths_ang": {"Pd": "2.69 to 2.90", "species Si": [2.26]}, "height_over_the_clean_face's_outermost_heavy_atom_ang": 0.0, "binding_energy_eV": {"r²SCAN": 335.82, "RPBE": 335.73, "PBEsol": 335.67}, "shifts": [{"from": "the substrate's own line", "eV": {"r²SCAN": 0.73, "RPBE": 0.64, "PBEsol": 0.59}, "initial-state_part_in_r²SCAN_eV": 0.2, "final-state_part_in_r²SCAN_eV": 0.53}], "in_r²SCAN": {"bader_charge_without_and_with_the_hole_e": [-0.38, -0.11], "correction_for_the_hole's_images_already_included_eV": 0.0}}], "agreement_of_the_functionals": {"shifts_whose_sign_they_agree_on": 3, "shifts_whose_sign_they_disagree_on": 0, "other_shifts_within_0.1_eV_of_zero_in_one_or_more": 1, "their_mean_span": "0.16 eV, or 18% of the shifts' mean size"}, "clean_face's_top_atoms'_binding_energies_in_r²SCAN_eV": ["Pd bonded to 9 Pd, 0.0 Å deep: 334.83", "Pd bonded to 12 Pd, 2.2 Å deep: 335.02"], "structure": {"about": "In Å, with z along the outward normal. The atoms with lines are numbered, and the rest of the species and the slab's nearest atoms follow.", "cell_ang": [[11.004, 0.0, 0.0], [-5.502, 9.529, 0.0], [0.0, 0.0, 20.0]], "atoms": ["Si1 0.00 0.00 0.00", "Pd2 1.53 -0.77 -1.56", "Pd3 2.88 -3.14 -1.61", "Pd4 -1.37 -0.78 -1.63", "H 0.21 1.75 0.09", "H 1.65 -0.62 0.09", "H -0.30 -0.18 1.44", "Pd 0.08 1.72 -1.56", "H 1.46 -3.94 -0.82", "Pd -4.06 -0.75 -1.64", "Pd 4.21 -5.49 -1.64", "Pd -2.68 -3.14 -1.64", "Pd 4.25 -0.74 -1.65", "Pd 5.60 -3.12 -1.65", "Pd -2.68 0.05 -3.90", "Pd -1.29 -2.34 -3.89", "Pd 0.05 -3.14 -1.60", "Pd 4.20 -2.34 -3.90", "Pd -2.69 1.64 -1.64", "Pd 2.83 -4.71 -3.89", "Pd 1.45 -2.32 -3.87", "Pd 2.82 0.04 -3.88", "Pd 2.88 1.66 -1.65", "Pd 1.45 -5.54 -1.62", "Pd 0.08 0.05 -3.87", "Pd -4.03 -5.48 -1.64"]}, "run_times": ["the ground state of a slab in VASP, in PBEsol and then RPBE and then r²SCAN (69 atoms): 1,325 s on 16 vCPUs (Intel Xeon).", "a core hole of a slab in VASP, in PBEsol and then RPBE and then r²SCAN, 4 runs (69 atoms): 1,537 to 2,124 s each on 16 vCPUs (AMD EPYC, Intel Xeon)."]}